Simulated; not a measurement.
{"formula": "La8As3PSe4", "space_group": "R-3m", "property": "relaxed structure and formation energy", "method": {"name": "r²SCAN+rVV10", "program": "dft"}, "notes": ["A learned potential took the relaxation's first steps, and DFT finished it. No distortion of lower symmetry was looked for, except any that an order of spins or orbitals brings, so the crystal may be unstable against one.", "The hull is built from a list of measured and predicted phases of these elements, in the same method. Most of those were relaxed by a learned potential and then loosely by DFT, which in a few left the potential's cell as it was.", "The states at the Fermi level are averaged over about 0.1 eV.", "A label such as La1 counts that element's sites, in the structure's order.", "The formation energy is relative to double hcp La, grey As, black P (measured enthalpies usually start from red P or else from white P, which lies higher) and trigonal Se.", "Our list of phases has no other structure of this formula, so none was compared."], "values": {"formation_energy_eV_per_atom": -2.112, "energy_above_hull_meV_per_atom": 1, "cohesive_energy_eV_per_atom": 5.7, "band_gap_eV": 0.0, "states_at_fermi_level_per_eV_per_atom": 0.41, "unenhanced_sommerfeld_coefficient_mJ_per_K2_per_mol_of_atoms": 0.97, "density_g_per_cm3": 6.12, "volume_Å3_per_atom": 28.55, "magnetic_order": "none", "dimensions_of_bonding": 3, "is_polar": false, "nearest_neighbours_Å": {"La–P": 2.99, "La–As": 3.02, "La–Se": 3.09}, "neighbours": {"La1": "3 As at 3.02 Å and 3 Se at 3.09 Å [LaAs₃Se₃ octahedron]", "La2": "1 P at 2.99 Å, 2 As at 3.02 Å and 3 Se (2 at 3.09 and 1 at 3.12 Å) [LaPAs₂Se₃ octahedron]", "As": "6 La at 3.02 Å", "P": "6 La at 2.99 Å", "Se1": "6 La at 3.12 Å", "Se2": "6 La at 3.09 Å"}, "lowest_mixture_of_other_formulas": [{"formula": "La2AsSe", "space_group": "R-3m", "share_of_atoms": 0.75, "formation_energy_eV_per_atom": -2.109, "structure_is_by_analogy": true}, {"formula": "La2PSe", "space_group": "R-3m", "share_of_atoms": 0.25, "formation_energy_eV_per_atom": -2.127, "structure_is_from": "Alexandria"}], "energy_above_that_mixture_meV_per_atom": 1}, "structure": {"cell": {"a": 8.638, "c": 21.212}, "sites": [["La", "6c", 0, 0, 0.2473], ["La", "18h", 0.1648, 0.8352, 0.5797], ["As", "9d", 0.5, 0, 0.5], ["P", "3b", 0, 0, 0.5], ["Se", "3a", 0, 0, 0], ["Se", "9e", 0.5, 0, 0]], "relaxed_in": "r²SCAN+rVV10", "before_relaxation": {"source": "a calculated one from the Alexandria database", "space_group": "R-3m", "cell": {"a": 8.663, "c": 21.311}, "sites": [["La", "6c", 0, 0, 0.2472], ["La", "18h", 0.1645, 0.8355, 0.5795], ["As", "9d", 0.5, 0, 0.5], ["P", "3b", 0, 0, 0.5], ["Se", "3a", 0, 0, 0], ["Se", "9e", 0.5, 0, 0]]}}, "notes_on_the_results": {"notes": ["Through its 3 As and 3 Se, La1 shares edges with 12 La, and corners with 6 La (La–As/Se–La 180°). Through its 2 As, 1 P and 3 Se, La2 shares edges with 12 La, and corners with 6 La (La–P/As/Se–La 180°).", "No lower state came from starting with parallel spins."], "on_the_method": {"known_error": "On compounds with a large volume per atom in our tests, it missed measured formation enthalpies by 0.06 eV per atom and volumes by 1.7% on average. Its competing phases and elements may have used any of our builds. Put on one zero, their energies agreed within 0.13 meV per atom in nine of ten, but about one magnetic run in fifty ended in another state."}}, "run_times": {"relaxation_and_ground_state": ["The learned potential PET-MAD, first guess at the structure, which DFT may not use (16 atoms): 13 s on 4 vCPUs (AMD EPYC).", "r²SCAN+rVV10 single point, 2 runs (16 atoms): 16 s (4×4×4 k-mesh, light settings) and 37 s (3×3×3 k-mesh, spin-polarised) on 4 vCPUs (AMD EPYC).", "r²SCAN+rVV10 single point, 3 runs (16 atoms): from 11 s (4×4×4 k-mesh, spin-polarised, light settings) to 29 s (8×8×8 k-mesh) on 16 vCPUs (AMD EPYC), summing to 53 s.", "r²SCAN+rVV10 relaxation (16 atoms, 108 k-points, 4 steps): 18 s on 16 vCPUs (AMD EPYC).", "r²SCAN+rVV10 single point with band energies (16 atoms, 5×5×5 k-mesh, bands at 65 k-points): 22 s on 16 vCPUs (AMD EPYC).", "Together these used 29 vCPU-minutes."]}}